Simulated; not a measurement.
{"formula": "CsIn3", "space_group": "I-4m2", "property": "dielectric response", "method": {"name": "r²SCAN perturbation theory, at 0 K", "program": "dft", "known_error": "In our tests against measurements, in r²SCAN, electronic permittivities of main-group and closed-shell compounds were typically 4% too high (65 crystals), and static ones over 40 were from 6 to 130% too high, the largest worst (8, mostly measured at room temperature)."}, "notes": ["The indices and the reflectance, at normal incidence, hold well below the gap and above the vibrations, and the polarisability is by Clausius and Mossotti's relation. A single permittivity is a mean over directions, and the single index and the reflectance follow from the mean electronic permittivity. The principal indices are listed lowest first, and the birefringence is their spread.", "Tensors have x along a and y in the plane of a and b, and a Born tensor is that of the atom at its site's listed position, with a row for each direction of the field. An element's sites are numbered in the structure's order.", "The listed frequencies are harmonic, at Γ and transverse, with each degenerate set given once. Stability away from Γ wasn't calculated.", "The static permittivity is for a cell that keeps its shape, so it leaves out any part from a piezoelectric strain."], "caution": "Some of these results are doubtful; see the notes after them.", "values": {"static_permittivity": 41.0, "electronic_permittivity": 36.2, "ionic_permittivity": 4.81, "refractive_index": 6.01, "principal_refractive_indices": [4.916, 6.494, 6.494], "birefringence": 1.578, "reflectance_below_the_gap": 0.511, "electronic_polarisability_Å3_per_formula_unit": 31.5, "static_permittivity_tensor": [[47.8, 0, 0], [0, 47.8, 0], [0, 0, 27.4]], "electronic_permittivity_tensor": [[42.2, 0, 0], [0, 42.2, 0], [0, 0, 24.2]], "born_charges_e": [{"site": "Cs1", "mean": 0.93, "tensor": [[0.82, 0, 0], [0, 0.82, 0], [0, 0, 1.15]]}, {"site": "Cs2", "mean": 1.46, "tensor": [[1.65, 0, 0], [0, 1.53, 0], [0, 0, 1.2]]}, {"site": "In1", "mean": 0.55, "tensor": [[0.46, 0, 0], [0, 0.46, 0], [0, 0, 0.73]]}, {"site": "In2", "mean": 0.14, "tensor": [[1.56, 0, 0.62], [0, -0.16, 0], [-0.54, 0, -0.97]]}, {"site": "In3", "mean": -1.24, "tensor": [[-1.16, 0, -0.94], [0, -2.48, 0], [-1.8, 0, -0.1]]}], "infrared_active_frequencies_cm-1": [33, 39, 41, 45, 50, 55, 64, 66, 101, 105, 120, 122, 132, 153, 192], "permittivity_that_each_adds": [0.45, 0.08, 0.64, 0.08, 1.25, 0.62, 0.23, 0.05, 0.72, 0.3, 0.3, 0.02, 0.01, 0.0, 0.06], "other_optical_frequencies_cm-1": [49, 51, 52, 60, 73, 96, 108, 160, 177], "highest_polar_longitudinal_frequency_cm-1": 192}, "structure": {"cell": {"a": 7.128, "c": 16.921}, "sites": [["Cs", "2a", 0, 0, 0], ["Cs", "4f", 0, 0.5, 0.1271], ["In", "2b", 0, 0, 0.5], ["In", "8i", 0.2068, 0, 0.221], ["In", "8i", 0.3035, 0, 0.3911]], "relaxed_in": "r²SCAN", "starting_structure": "a measured one from the Crystallography Open Database"}, "ground_state": {"method": "r²SCAN", "program": "dft", "energy_above_hull_meV_per_atom": 0, "magnetic_order": "none"}, "notes_on_the_results": {"notes": ["The k-mesh may be coarse for the vibrations. It wasn't refined further, since a small error in their forces would change the static permittivity by under 4%.", "The least direct gap is only 0.32 eV in r²SCAN, whose gaps are usually too narrow, so the electronic permittivity and the figures that grow with it may be too large. In our tests r²SCAN's ε∞ was 7% above measurement in GaAs, but 29% in Cu₂O, whose band edge has d states.", "Of the 4.81 that the ions add to the mean permittivity, 1.25 comes from the vibration at 50 cm⁻¹ (kinetic energy 71% In and 29% Cs), 0.72 from that at 101 cm⁻¹ (99% In) and 0.64 from that at 41 cm⁻¹ (82% Cs and 18% In). The lowest vibration that adds 0.1 or more is at 33 cm⁻¹ (69% Cs and 31% In), and adds 0.45. The polar vibrations' mean frequency, weighted by what each adds and taken over inverse squares, is 52 cm⁻¹.", "The lowest optical vibration's kinetic energy is 69% Cs and 31% In, and the highest one's 100% In.", "With so narrow a gap the electronic permittivity can be far off.", "The remaining notes are on the crystal's structure and ground state.", "In r²SCAN, a gap as narrow as this crystal's is often half the real one, or less."]}, "run_times": {"this_property": ["r²SCAN DFPT Γ-point phonons, permittivity and Born charges with their ground state (12 atoms, 147 k-points, 1,176-point k-mesh for the density and further k-points of its own for the field's response): 8.8 min on 16 vCPUs (AMD EPYC)."]}}